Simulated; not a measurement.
{"formula": "CrSnO4", "space_group": "I-4m2", "property": "magnetic ground state among collinear orders", "method": {"name": "r²SCAN+U (U = 1 eV on Cr)", "program": "dft", "known_error": "On oxides and halides with a U in our tests, it told rightly whether a magnet has a net moment or is an antiferromagnet in 158 of 184, missed measured ordered moments by 0.3 μB on average, and gave an order to 10 of 11 that really have none. Its competing phases and elements may have used any of our builds. Put on one zero, their energies agreed within 0.13 meV per atom in nine of ten, but about one magnetic run in fifty ended in another state."}, "notes": ["The moments are spins alone, and a site's is that within a sphere whose radius is about 0.4 of its atom's shortest bond.", "A label such as O2 counts that element's sites, in the structure's order.", "The values with spin–orbit coupling rest on a further run, with no atom moved and the spins started along c. All the others leave it out.", "The polarisation is averaged over about 0.1 eV."], "caution": "Some of these results are doubtful; see the notes after them.", "values": {"magnetic_order": "ferromagnetic", "kind_of_order_is_decided_in_this_method": false, "net_moment_μB_per_formula_unit": 2.0, "magnetisation_T": 0.32, "site_moments_μB": {"Cr": 1.9, "O2": -0.16}, "spin_polarisation_at_fermi_level_percent": 100, "whole_band_gap_of_the_insulating_spin_eV": 2.78, "with_spin_orbit": {"sizes_of_spin_moments_μB": {"Cr": 1.9, "O": {"from": 0.02, "to": 0.16}}, "net_spin_moment_μB_per_formula_unit": 2.0}, "without_it_on_the_same_k_points": {"sizes_of_spin_moments_μB": {"Cr": 1.9, "O": {"from": 0.02, "to": 0.16}}, "net_spin_moment_μB_per_formula_unit": 2.0}, "list_of_orders": [{"order": "spins opposed in none of the Cr–Cr pairs at 3.80 Å and all at 5.70 Å", "energy_meV_per_magnetic_atom": -0.3}, {"order": "spins opposed in none of the Cr–Cr pairs at 3.80 Å and half at 5.70 Å", "energy_meV_per_magnetic_atom": -0.2}, {"order": "parallel spins", "energy_meV_per_magnetic_atom": 0}, {"order": "spins opposed in 1/4 of the Cr–Cr pairs at 3.80 Å and 3/4 at 5.70 Å", "energy_meV_per_magnetic_atom": 59}, {"order": "spins opposed in all of the Cr–Cr pairs at 3.80 Å and half at 5.70 Å", "energy_meV_per_magnetic_atom": 135}]}, "structure": {"cell": {"a": 3.8, "c": 10.064}, "sites": [["Cr", "2a", 0, 0, 0], ["Sn", "2c", 0, 0.5, 0.25], ["O", "4e", 0, 0, 0.1927], ["O", "4f", 0, 0.5, 0.035]], "relaxed_in": "r²SCAN+U (U = 1 eV on Cr)", "starting_structure": "a calculated one from the Alexandria database"}, "ground_state": {"method": "r²SCAN+U", "program": "dft", "energy_above_hull_meV_per_atom": 162}, "notes_on_the_results": {"notes": ["By their coarse meshes of k-points, the list's energies can be several meV off.", "Another structure of this formula, one from Alexandria in space group P2_1/c, lies 93 meV per atom below the crystal.", "The magnetic order is undecided, since the lowest states are too close to rank with confidence. One of them has opposed spins and no net moment, and the values are for another. The pairs that O bridges at over 140° are Cr–O–Cr at 3.80 Å (159°).", "No state is clearly lower than this one, of those found from 11 collinear starts. The list's distances and energies, per Cr, are from rougher runs with fewer k-points, on the structure relaxed from parallel spins. With the full k-points, and relaxed only where that promised a gain, the best other state lies 0.3 meV per Cr lower. That is so slight that parallel spins are shown by convention. The list leaves out further states, from +100 up.", "The Cr ions lie on a symmetry axis and, by a rough count from the net moment, may have their d level partly filled, and no run started from a Jahn–Teller distortion that alternates from ion to ion. So r²SCAN+U could have missed a gap that needs such a distortion, or an order of the orbitals or charges.", "The electrons with a U may settle in several states, and this is the lowest that a search found in this cell.", "It is a half-metal, with its gap in the minority spin.", "The crystal comes out as a metal with its U, which suits insulators: a U favours moments, and an order of charges or orbitals that would open a gap can be missed."]}}